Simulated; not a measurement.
{"formula": "CaRhP2O7", "space_group": "Imma", "property": "relaxed structure and formation energy", "method": {"name": "r²SCAN", "program": "dft", "known_error": "On oxides and halides in our tests, it missed measured formation enthalpies by 0.07 eV per atom and volumes by 1% on average. Its competing phases and elements may have used any of our builds. Put on one zero, their energies agreed within 0.13 meV per atom in nine of ten, but about one magnetic run in fifty ended in another state."}, "notes": ["A learned potential took the relaxation's first steps, and DFT finished it. No distortion of lower symmetry was looked for, except any that an order of spins or orbitals brings, so the crystal may be unstable against one.", "The hull is built from a list of measured and predicted phases of these elements, in the same method. Most of those were relaxed by a learned potential and then loosely by DFT, which in a few left the potential's cell as it was.", "In our tests the cohesive energies of 22 transition metals missed by 0.4 eV per atom on average, and a compound carries its elements' errors in proportion.", "The states at the Fermi level are averaged over about 0.1 eV.", "A label such as O1 counts that element's sites, in the structure's order.", "The formation energy is relative to fcc Ca, fcc Rh, black P (measured enthalpies usually start from red P or else from white P, which lies higher) and O₂ molecules.", "Without a U, r²SCAN can turn an insulating oxide or halide with moments into a metal.", "r²SCAN can give a metal moments that are too large, or that the real one lacks, and can choose the wrong order."], "caution": "Some of these results are doubtful; see the notes after them.", "values": {"formation_energy_eV_per_atom": -2.364, "energy_above_hull_meV_per_atom": 5, "cohesive_energy_eV_per_atom": 5.47, "band_gap_eV": 0.0, "states_at_fermi_level_per_eV_per_atom": 0.14, "unenhanced_sommerfeld_coefficient_mJ_per_K2_per_mol_of_atoms": 0.34, "density_g_per_cm3": 3.93, "volume_Å3_per_atom": 12.19, "magnetic_order": "ferromagnetic", "kind_of_order_is_decided_in_this_method": false, "net_moment_μB_per_formula_unit": 0.3, "dimensions_of_bonding": 3, "is_polar": false, "nearest_neighbours_Å": {"P–O": 1.48, "Rh–O": 2.03, "Ca–O": 2.32}, "neighbours": {"Ca": "6 O (2 at 2.32 and 4 at 2.41 Å) [CaO₆ octahedron, angles 77 to 103°; 4 more O at 3.24 Å]", "Rh": "4 O at 2.03 Å and 2 Rh at 2.78 Å [RhO₄ square]", "P": "4 O (1 at 1.48, 2 at 1.54 and 1 at 1.61 Å)", "O1": "2 P at 1.61 Å (125° apart)", "O2": "1 P at 1.48 Å and 1 Ca at 2.32 Å", "O3": "1 P at 1.54 Å, 1 Rh at 2.03 Å (P–O–Rh 116°) and 1 Ca at 2.41 Å"}, "lowest_mixture_of_other_formulas": [{"formula": "RhPO4", "space_group": "Imma", "share_of_atoms": 0.364, "formation_energy_eV_per_atom": -1.72, "structure_is_from": "the Materials Project"}, {"formula": "Ca2P2O7", "space_group": "P4_1", "share_of_atoms": 0.333, "formation_energy_eV_per_atom": -3.003}, {"formula": "CaP2O6", "space_group": "Cc", "share_of_atoms": 0.273, "formation_energy_eV_per_atom": -2.721}, {"formula": "Rh", "share_of_atoms": 0.03}], "energy_above_that_mixture_meV_per_atom": 5}, "structure": {"cell": {"a": 5.565, "b": 13.161, "c": 7.321}, "sites": [["Ca", "4a", 0, 0, 0], ["Rh", "4c", 0.25, 0.25, 0.25], ["P", "8h", 0, 0.1413, 0.5629], ["O", "4e", 0, 0.25, 0.664], ["O", "8h", 0, 0.0588, 0.7006], ["O", "16j", 0.2288, 0.1396, 0.4434]], "relaxed_in": "r²SCAN", "before_relaxation": {"source": "a guess, made by putting other elements into another crystal's structure, and relaxing or resizing it with learned potentials", "space_group": "Pnma", "cell": {"a": 13.083, "b": 5.667, "c": 7.279}, "sites": [["Ca", "4c", 0.2475, 0.25, 0.2519], ["Rh", "4a", 0, 0, 0], ["P", "4c", 0.114, 0.25, 0.6928], ["P", "4c", 0.3956, 0.25, 0.8183], ["O", "4c", 0.0064, 0.25, 0.586], ["O", "4c", 0.1982, 0.25, 0.5566], ["O", "4c", 0.3149, 0.25, 0.9608], ["O", "8d", 0.108, 0.5242, 0.1994], ["O", "8d", 0.1148, 0.0252, 0.8132]]}}, "notes_on_the_results": {"notes": ["The crystal's relaxation began in space group Pnma with 44 atoms in the primitive cell, and ended within 0.03 Å of the higher symmetry of space group Imma.", "Through its 6 O, Ca shares corners with 4 Rh and 6 P. Through its 4 O, Rh shares corners with 4 Ca and 4 P. Through its 4 O, P shares corners with 3 Ca, 2 Rh and 1 P (P–O–P 125°).", "No other structure of this formula was found to lie lower.", "The magnetic order is undecided, since the lowest states are too close to rank with confidence.", "Its Fermi level lies about 1.9 eV below a gap of about 0.4 eV, with 2 holes between them for every 22 atoms."]}, "run_times": {"relaxation_and_ground_state": ["The learned potential PET-MAD, first guess at the structure, which DFT may not use (44 atoms): 17 s on 4 vCPUs (AMD EPYC).", "r²SCAN single point, 18 runs: from 11 s (44 atoms, 40 k-points, light settings) to 56 s (88 atoms, 24 k-points, spin-polarised, light settings) on 16 vCPUs, summing to 9.9 min.", "r²SCAN relaxation, 8 runs: from 53 s (44 atoms, 160 k-points, spin-polarised, 2 steps) to 3.6 min (88 atoms, 80 k-points, spin-polarised, 2 steps) on 16 vCPUs (AMD EPYC), summing to 16 min.", "r²SCAN single point with band energies (22 atoms, 320 k-points, bands at 150 k-points, spin-polarised): 50 s on 16 vCPUs (AMD EPYC).", "Together these used 7.2 vCPU-hours."]}}